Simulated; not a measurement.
{"fragment": "Si2Cl6", "formula": "Si2Cl6", "covered_by": "CH3*, 10 in the cell, or 6.5 a nm²", "face": "NbSi₂(10-12)", "about": "Part of a network of reactions for the thermal atomic layer deposition of NbSi2 on itself. The slab was cut from the crystal at rev-vdW-DF2's lattice (a = 4.810, c = 6.607 Å), and is 7.6 Å thick, with its lowest 52% of atoms held and Si outermost. In rev-vdW-DF2 it had the lowest surface energy, by only 1 to 3%, of 24 endings of 6 low-index faces that aren't polar, each in its smallest cell, at chemical potentials midway between those of the film's equilibria with its two neighbouring solids. In rev-vdW-DF2's tests of this slab with Cl, CO and an adatom, a finer k-mesh than the energies' moved an energy of adsorption by up to 0.006 eV (0.5%), a wider cell (where the site was the same) by 0.01 eV (1.0%), and more held layers by 0.03 eV (2.5%), where the percentages are of those energies' mean size.", "method": "Plane-wave PAW DFT in our DFT code. rev-vdW-DF2 made the structures and vibrations, from starts that learned potentials proposed, and r²SCAN+rVV10, optB88-vdW and RPBE are single points on those structures. optB88-vdW is close kin to rev-vdW-DF2, so their agreement shows little. RPBE has no dispersion, so it binds large fragments too weakly, to the slab and to each other. A star marks what is adsorbed. Energies are electronic, with no zero-point energy unless they say so. PET-MAD ran with D3 dispersion. The slab is Nb27Si60, with its lowest 45 atoms held, in a cell of 1.53 nm² by 27.5 Å, with a dipole correction. Its k-mesh is 2×2 shifted for structures and 3×3 shifted for energies, which are extrapolated from a Gaussian smearing of 0.2 eV. Each energy had a search for lower electronic states. rev-vdW-DF2's also tested for a magnet, and the other methods have spin only where it found one. In a bond or a structure the slab's atoms are marked (s) and the layer's (l), and z is from the slab's highest atom under the layer alone. Atoms count as bonded within 1.22 times the sum of their covalent radii plus 0.1 Å, and hollows of different stacking aren't told apart. Wavenumbers are with the slab held still, so by the reduced mass the stretch of a bond to one of its atoms is too low, by up to about half where that atom is much the lighter. The layer is held still too, so the stretch of a heavy atom's bond to one of its light atoms can be several times too low. The layer's copies are spectators, and whatever the equation names is added to them. Every structure has that same count, which stay whole on the slab but are arranged anew, and its energy is taken against the layer alone, as its own search arranged it, which needn't be the lowest way. What is added can squeeze the spectators into the rest of a small cell, which can cost more than on a wide face at this coverage. Only a metal atom that is added, bare or in a complex, may bond to spectators, and not if one of its ligands is their like. Any other bond to one counts as another species, and so as another step. Whether such a layer would form, or last at a process's temperature, isn't tested here.", "the_layer_alone_in_rev-vdW-DF2": {"copies_by_their_bonds": {"C to 1 Nb and 1 Si; H to 1 Nb": 6, "C to 1 Si": 4}, "it_rebuilds_the_face": "It moves atoms of the slab by up to about 1.2 Å."}, "known_errors": ["Against 9 binding energies of H, O and small molecules on Ru, Rh and Ir, derived from measurements, the mean absolute error was 0.33 eV (29% of the mean size) in rev-vdW-DF2, 0.49 (43%) in r²SCAN+rVV10, 0.33 (29%) in optB88-vdW and 0.29 (25%) in RPBE. In rev-vdW-DF2, all of them were too strong. RPBE's error is mostly that of NH₃ and two alkanes, which it binds too weakly or not at all. In rev-vdW-DF2, 7 differences between them of over 0.2 eV (0.61 on average) were 25% off, and 100% had the right sign. So rev-vdW-DF2 missed our pass mark (0.2 eV and 25%, with differences under 50% off and 85% right in sign). Trends between faces are barely tested. No measured case had a halogen, a precursor or a large ligand, or was on Mo or a compound.", "That check is of clean faces. Among spectators only two values were checked, water's binding among O on Ru and CO's barrier to burning among O on Rh (with 0.44 of a layer, against the measured 0.5), and the mean absolute error was 0.18 eV (20% of the mean size) in rev-vdW-DF2, 0.33 (37%) in r²SCAN+rVV10, 0.18 (21%) in optB88-vdW and 0.27 (30%) in RPBE. These are too few for a pass.", "A lower arrangement may exist. A fragment that is no step's reactant has seldom had such a start.", "Of 161 random states and tops on covered faces, a search twice as long from another seed found one lower by over 0.1 eV for 29 (18%), by 1.12 eV at most, and only a higher one for 25. It found one for 1 of the 2 that had none.", "In 14 random cases with no spin in the narrower cells, VASP's r²SCAN+rVV10 gave the saddles' heights over their two ends within 0.008 eV of this program's on average (1.0% of their mean size), and 0.04 eV at worst."], "search": "The learned potential PET-MAD relaxed 112 starts, and then 64 changes to the lowest. The starts brought the free molecule down onto the layer or into a hole in it, or took its poses from the clean face, so a lower form may lie behind a barrier. Some were set aside, as one of the slab's atoms left its site (2 starts). Another learned potential relaxed the lowest again. DFT relaxed 5 of the proposed structures.", "reaction": "Si2Cl6(g) → Si2Cl6*", "its_energy_eV": {"covered": {"rev-vdW-DF2": -0.49, "r²SCAN+rVV10": -0.52, "optB88-vdW": -0.7, "RPBE": 0.36, "range": "1.06 eV, 205% of their mean size (0.21 eV without RPBE)", "signs": "differ, but only by RPBE's"}, "clean": {"rev-vdW-DF2": -0.52, "r²SCAN+rVV10": -0.54, "optB88-vdW": -0.67, "RPBE": 0.43}}, "rise_from_the_clean_face_eV": {"rev-vdW-DF2": 0.03, "r²SCAN+rVV10": 0.02, "optB88-vdW": -0.02, "RPBE": -0.07, "range": "0.10 eV, of values near zero (0.05 eV without RPBE)", "signs": "too near zero to tell"}, "in_rev-vdW-DF2": {"bonded": "it lies clear of the slab", "bonded_on_the_clean_face": "no bond to the slab", "bonds_to_the_slab_Å": "none, and the nearest contact is 4.34 Å", "own_bonds_Å": {"Cl1–Si2": 2.05, "Si2–Cl3": 2.05, "Si2–Cl4": 2.05, "Si2–Si5": 2.36, "Si5–Cl6": 2.05, "Si5–Cl7": 2.05, "Si5–Cl8": 2.05}, "bader_charge_e": -0.01, "bader_charges_e": {"Cl1": -0.71, "Si2": 2.15, "Cl3": -0.72, "Cl4": -0.72, "Si5": 2.15, "Cl6": -0.72, "Cl7": -0.72, "Cl8": -0.72}, "work_function_eV": {"the_layer_alone": 3.54, "with_it": 3.54}, "wavenumbers_cm-1": "11 16 19 24 29 33 43 69 73 116 118 127 164 168 197 199 228 328 434 561 564 572 579 589", "to_the_nearest_spectators_Å": ["Cl7–H(l) 2.81", "Cl4–H(l) 2.87", "Cl4–H(l) 3.13"], "structure_Å": "Cl1 0.00 0.00 6.45; Si2 0.57 0.73 4.63; Cl3 2.06 -0.46 3.86; Cl4 -1.04 0.70 3.37; Si5 1.34 2.94 4.94; Cl6 -0.29 4.18 4.97; Cl7 2.63 3.54 3.46; Cl8 2.32 3.04 6.73; H(l) 1.89 1.66 1.51; H(l) -3.47 1.16 1.91; H(l) -1.43 -1.85 1.59"}, "notes_on_the_results": {"doubts": ["Si2Cl6*, with the layer, moves an atom of the slab by about 1.21 Å, so it doesn't simply lie on the face as that was cut."]}, "run_times": ["a search for a fragment's layers with the learned potential PET-MAD (167 atoms): 6,294 s on 16 vCPUs (AMD EPYC).", "anneals by molecular dynamics, and relaxations with a learned potential, and not DFT (127 atoms): 139 s on one shared H100.", "relaxations with a learned potential, and not DFT, 2 runs (127 to 135 atoms): 1 to 2 s each on one shared H100.", "rev-vdW-DF2 relaxation of a slab in our DFT code, 9 runs (127 to 135 atoms): 158 to 524 s each on 16 vCPUs (AMD EPYC, Intel Xeon).", "rev-vdW-DF2 single point on a slab in our DFT code, with a search for lower electronic states, 5 runs (127 to 135 atoms): 97 to 473 s each on 16 vCPUs (AMD EPYC, Intel Xeon).", "a search for a fragment's poses with the learned potential PET-MAD (95 atoms): 624 s on 16 vCPUs (AMD EPYC).", "a search for a fragment's poses among spectators with the learned potential PET-MAD (135 atoms): 2,060 s on 16 vCPUs (AMD EPYC).", "r²SCAN+rVV10 single point on a slab in our DFT code, with a search for lower electronic states, 3 runs (127 to 135 atoms): 172 to 469 s each on 16 vCPUs (AMD EPYC, Intel Xeon).", "optB88-vdW single point on a slab in our DFT code, with a search for lower electronic states, 3 runs (127 to 135 atoms): 71 to 111 s each on 16 vCPUs (AMD EPYC, Intel Xeon).", "RPBE single point on a slab in our DFT code, with a search for lower electronic states, 3 runs (127 to 135 atoms): 46 to 77 s each on 16 vCPUs (AMD EPYC).", "rev-vdW-DF2 force constants of an adsorbate by finite differences in our DFT code, 2 runs (135 atoms): 932 to 1,172 s each on 16 vCPUs (Intel Xeon).", "rev-vdW-DF2 relaxation with a molecule's height held in our DFT code, with the learned potential PET-MAD choosing the steps, 2 runs (135 atoms): 106 to 605 s each on 16 vCPUs (AMD EPYC, Intel Xeon)."]}